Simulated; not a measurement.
{"formula": "YAl3(BO3)4", "space_group": "R32", "property": "point defect", "of": {"defect": "O vacancy", "site": ["O", "18f", 0.0331, 0.816, 0.1881]}, "method": {"name": "DD-RSH-CAM supercell at one k-point, with the atoms held where r²SCAN left them after a search in PBEsol, and corrected for its size", "program": "VASP 6.6.1, with our DFT code for the band gap and the permittivities, and pydefect 0.10.1 for the correction", "known_error": "Seven anion vacancies' levels were 0.2 eV from measured ones on average."}, "notes": ["In our tests on nine oxides of Zn, Cd or main-group metals, DD-RSH-CAM's gap was always wider than the measured one, by 0.7 eV on average. So this gap may be too wide, and levels may lie nearer one edge or both than is given.", "The remaining notes are on the crystal's structure and ground state.", "The gap in r²SCAN is typically 20 to 30% too narrow, by our tests."], "caution": "Some of these results are doubtful; see the notes after them.", "structure": {"cell": {"a": 9.286, "c": 7.225}, "sites": [["Y", "3a", 0, 0, 0], ["Al", "9d", 0.4442, 0, 0], ["B", "3b", 0, 0, 0.5], ["B", "9e", 0.557, 0, 0.5], ["O", "9e", 0.1488, 0, 0.5], ["O", "9e", 0.4087, 0, 0.5], ["O", "18f", 0.0331, 0.816, 0.1881]], "relaxed_in": "r²SCAN", "starting_structure": "a calculated one from the Materials Project"}, "values": {"host_band_gap_eV": 9.64, "stable_charges": null, "transition_levels": [{"charges": "+2/0", "above_valence_band_eV": 5.75, "below_conduction_band_eV": 3.89}, {"charges": "0/-2", "above_valence_band_eV": null, "below_conduction_band_eV": null}]}, "ground_state": {"method": "r²SCAN", "program": "our DFT code", "energy_above_hull_meV_per_atom": 0, "magnetic_order": "none"}, "notes_on_the_results": {"notes": ["Charges from +2 to −2 were calculated, in a supercell of 120 atoms whose images lie 11.0 Å apart. There, at one mean-value k-point, away from Γ, VASP relaxed 14 defect structures with PBEsol, and then, with r²SCAN, the best at each charge that the defect held. A relaxation stops, often at its first step in the second functional, once it is predicted to gain under 4 meV more in the first or 8 meV in the second, and that gain is counted. One that runs out of steps may have up to 50 meV left. The size correction (after Kumagai and Oba) uses a static permittivity of 9.8 to 10.9 by axis. Of three sites it is on the one that is lowest at a charge of +2, by 0.11 and 1.30 eV in PBEsol. Its other charges were started only there, and on another site its levels may differ.", "VASP then ran DD-RSH-CAM on five of the defect's structures and on the perfect cell, with the atoms held. Those are the states that were stable in r²SCAN or might become so, and the hybrid hasn't tested any other charge. The valence-band top is the perfect cell's highest level, moved by r²SCAN's step from its k-point to the true top, and the gap of 9.6 eV is DD-RSH-CAM's by our DFT code. DD-RSH-CAM's share of exact exchange falls from 100% at short range to 32% at long range, which is the inverse of the crystal's electronic permittivity, and is half way between at 0.3 Å.", "The study in r²SCAN has these doubts. At a charge of −2, but for the move of the conduction-band bottom to HSE06's, electrons are bound hardly more deeply than in the perfect crystal, if at all, and may lie on the host. So that charge isn't counted. Whether a charge more negative than 0 is stable isn't known, since that turns on an energy that this method can't give. The hybrid ran only on its structures, so a level beside a charge of −2 isn't settled here either.", "As the Fermi level rises through the gap, the defect's charge seems to go from +2 to 0, then −2. (+2/0) lies 5.75 eV above the valence-band top and 3.89 eV below the conduction-band bottom. It takes more than one electron at once (negative U), and there the charge +1 lies 0.85 eV higher. (0/−2) isn't settled, and came out 7.66 eV above the valence-band top and 1.98 eV below the conduction-band bottom. It takes more than one electron at once (negative U), and there the charge −1 lies 0.17 eV higher.", "Counting from the valence-band top, the study from r²SCAN's energies, in HSE06's gap of 7.4 eV, has (+2/0) at 4.05 eV; (0/−2) at 6.05 eV. That puts (+2/0) 3.32 eV and (0/−2) 1.32 eV below HSE06's conduction-band bottom. Not all of that study's levels are settled.", "At a charge of +2, one O atom nearby moves 1.4 Å, to lie between two empty sites, and then has 2 B at 1.43 Å. At a charge of 0, one O atom nearby moves 2.8 Å, into the empty site (so that the vacancy is then on that atom's site), and then has 1 B at 1.37 Å and 1 Al at 1.86 Å. At a charge of −2, one O atom nearby moves 3.1 Å, into the empty site (so that the vacancy is then on that atom's site), and then has 1 B at 1.43 Å and 1 Al at 1.75 Å.", "At a charge of 0, DD-RSH-CAM leaves a force of 1.0 eV/Å, net of any in the perfect cell, on an atom, so that state might gain up to some tenths of an eV by relaxing.", "At a charge of 0 and −2 the vacancy has moved from the site that is named to a neighbouring one, which may be of another kind. Only the nearest neighbours are listed, so longer bonds may be left out."]}, "run_times": {"this_property": ["Our DFT code, r²SCAN DFPT permittivity and Born charges with their ground state (20 atoms, 4×4×4 k-mesh, further k-points of its own for the field's response): 10 s on 16 vCPUs (AMD EPYC).", "Our DFT code, RPA@r²SCAN dielectric matrix at one q-point with its ground state (20 atoms, 4 k-points, 750 empty bands, 150 eV screening cutoff): 21 s on 16 vCPUs (AMD EPYC).", "Our DFT code, DD-RSH-CAM single point (20 atoms, 28 k-points): 16 s on 16 vCPUs (AMD EPYC 9R45).", "Our DFT code, DD-RSH-CAM's screened stand-in single point with band energies (20 atoms, 28 k-points, bands at 4 k-points): 45 s on 16 vCPUs (AMD EPYC).", "Our DFT code, r²SCAN single point (20 atoms, 4×4×4 k-mesh): 9 s on 4 vCPUs (AMD EPYC).", "Our DFT code, HSE06 single point with band energies (20 atoms, 28 k-points, bands at 4 k-points): 42 s on 16 vCPUs (AMD EPYC).", "Our DFT code, r²SCAN single point with band energies (20 atoms, 100 k-points, bands at 4 k-points): 10 s on 4 vCPUs (AMD EPYC).", "Our DFT code, r²SCAN DFPT Γ-point phonons, permittivity and Born charges with their ground state (20 atoms, 4×4×4 k-mesh, further k-points of its own for the field's response): 20 s on 16 vCPUs (AMD EPYC).", "pydefect, finite-size charge corrections, 20 runs: 2 to 3 s each on 4 vCPUs, summing to 44 s.", "Its runs, timed or not, include those on the perfect crystal, and the semilocal search for the defect's structures."]}}